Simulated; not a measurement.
{"formula": "RbGaSnTe3", "space_group": "Cmcm", "property": "optical response and colour of a metal", "method": {"name": "r²SCAN+rVV10", "program": "dft", "known_error": "In our tests on 21 metals, its reflectance near 633 nm missed the measured one by 4 percentage points in the median, but by 19 to 28 in copper, TiN and AuAl₂, and in an earlier test by 38 in VN."}, "notes": ["The spectrum is that of independent particles, without local fields or spin–orbit coupling. The free electrons' damping isn't calculated, but taken as 0.1 eV. The transitions between bands are smeared by 0.1 eV, and their lifetimes, which would smooth peaks and dips, are left out.", "A reflectance is a flat surface's at normal incidence, and the colour is that of its mirror reflection in daylight. They and ε are means over polarisations. The film is free-standing and has that mean ε, and the sunlight is AM1.5G. The sphere is far smaller than the wavelength, and a value for a range is a mean over photon energy."], "caution": "Some of these results are doubtful; see the notes after them.", "structure": {"cell": {"a": 4.455, "b": 15.856, "c": 11.833}, "sites": [["Rb", "4c", 0, 0.2592, 0.25], ["Ga", "4c", 0, 0.5468, 0.25], ["Sn", "4a", 0, 0, 0], ["Te", "4c", 0, 0.9444, 0.25], ["Te", "8f", 0, 0.3669, 0.5627]], "relaxed_in": "r²SCAN+rVV10", "starting_structure": "a calculated one from the Open Quantum Materials Database"}, "values": {"unscreened_plasma_energy_of_free_electrons_eV": null, "polarisation_of_plasmon_and_onset": "none, as they are those of the mean ε", "lowest_plasmon_eV": null, "interband_onset_eV": null, "reflectance_percent": {"450 nm": 36, "550 nm": 34, "633 nm": 35, "650 nm": 34}, "permittivity_at_633_nm": {"ε1": 13, "ε2": 5.4}, "interband_ε2": {"0.5 eV": 7.6, "0.75 eV": 4.4, "1 eV": 3.8, "1.25 eV": 1.8, "1.5 eV": 1.5, "2 eV": 6.0, "3 eV": 9.6, "5 eV": 9.1}, "colour_CIELAB": {"L*": 65, "a*": 2, "b*": -2, "C*": 3}, "sunlight_absorbed_by_an_opaque_piece_percent": 67, "daylight_through_a_10_nm_film_percent": 45, "width_of_hyperbolic_range_eV": 0.0, "absorption_of_a_small_sphere_in_water_um2_per_um3": {"400 to 700 nm": 7.0, "700 to 1350 nm": 2.5}, "mean_interband_ε2_from_800_to_2500_nm": 3.4}, "ground_state": {"method": "r²SCAN+rVV10", "program": "dft", "energy_above_hull_meV_per_atom": 26, "magnetic_order": "none"}, "notes_on_the_results": {"notes": ["In this method it is a semimetal, whose few free carriers depend on how the Fermi level is smeared. Their plasma energy comes out about 1.2 eV (0.8 along a, 0.4 along b and 1.9 along c), which is too rough to count as a value, and the plasmon gets none either.", "Up to 8 eV, the mean ε₂ of the transitions between bands has a local peak of 14 at 3.5 eV. It is already over 1 at 0.3 eV, the lowest energy that is looked at, so no onset is given.", "At 633 nm, by axis, ε is 19 + 7.0i along a, 12 + 2.0i along b and 9.0 + 7.1i along c. Depending on the polarisation, it reflects 41% along a, 30% along b and 32% along c, a contrast of 11 points.", "Between 0.5 and 5 eV, a small sphere of it in water absorbs with its most prominent peak at 1.22 eV, where its cross-section for each volume is 4.8 μm² per μm³ and ε is 1.1 + 5.6i for the polarisation that absorbs most. By 5 eV that cross-section has risen further, to 59. The sphere's plasmon needs ε₁ near −3.5 and a small ε₂.", "From 4.20 eV to 4.86 eV, ε₁ is negative for one polarisation and positive for another, and that is the widest of several such stretches. But to count as hyperbolic it has to be larger in size than ε₂ in both, and no such range is 0.05 eV wide. Within that stretch it comes nearest at 4.60 eV, where ε is −2.9 + 9.8i along a, 3.0 + 11i along b and 0.78 + 8.8i along c."]}, "run_times": {"this_property": ["r²SCAN+rVV10 single point with independent-particle optics (12 atoms, 160 k-points, 40-point k-mesh for the optics, 196 bands, k·p interpolation between the k-points): 2.0 min on 16 vCPUs (Intel Xeon)."]}}